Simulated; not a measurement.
{"formula": "SnCl4·3H2O", "space_group": "P2_1/c", "property": "Bader charges", "method": {"name": "r²SCAN+rVV10, with Bader's analysis of the density", "program": "our DFT code", "known_error": "In our tests on over 100 crystals, our DFT code's and VASP's mean charges of an element differed by 0.01 e in the median, and by about 0.3 e at most, in perchlorates, where our DFT code's match a calculation with all the electrons."}, "notes": ["A Bader charge is not an oxidation state: in a salt it's usually smaller, and in an alloy it also counts how the atoms share the space.", "Our own script averages the atoms' charges, and gives any maximum of the density on a bond between two like atoms of a non-metal or metalloid to those atoms.", "The values leave out spin–orbit coupling.", "The remaining notes are on the crystal's structure and ground state.", "In a crystal of molecules, the gap in r²SCAN+rVV10 was typically 35 to 45% narrower than by G₀W₀ in our tests."], "structure": {"cell": {"a": 6.247, "b": 10.924, "c": 11.774, "beta": 90.25}, "sites": [["Sn", "4e", 0.123, 0.2433, 0.3397], ["O", "4e", 0.0273, 0.6227, 0.7669], ["O", "4e", 0.0405, 0.6587, 0.5266], ["O", "4e", 0.3161, 0.7075, 0.9122], ["H", "4e", 0.0594, 0.1367, 0.0346], ["H", "4e", 0.055, 0.0523, 0.7066], ["H", "4e", 0.1397, 0.6461, 0.8232], ["H", "4e", 0.1582, 0.7062, 0.4894], ["H", "4e", 0.3986, 0.652, 0.9601], ["H", "4e", 0.4235, 0.7555, 0.8719], ["Cl", "4e", 0.2066, 0.6331, 0.1857], ["Cl", "4e", 0.2544, 0.0936, 0.4736], ["Cl", "4e", 0.2814, 0.1399, 0.1776], ["Cl", "4e", 0.4029, 0.1144, 0.865]], "relaxed_in": "r²SCAN+rVV10", "starting_structure": "a measured one from the Crystallography Open Database"}, "values": {"mean_charges_e": {"Sn": 2.3, "O": -1.24, "H": 0.64, "Cl": -0.6}, "mean_basin_volumes_Å3": {"Sn": 11.7, "O": 17.3, "H": 1.9, "Cl": 31.1}}, "ground_state": {"method": "r²SCAN+rVV10", "program": "our DFT code", "energy_above_hull_meV_per_atom": 0, "magnetic_order": "none"}, "run_times": {"this_property": ["Our DFT code, r²SCAN+rVV10 single point with Bader charges (56 atoms, 54 k-points): 30 s on 16 vCPUs (AMD EPYC)."]}}